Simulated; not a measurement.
{"formula": "Ba2YCu3O6", "space_group": "P4/mmm", "property": "electronic permittivity and Born charges", "method": {"name": "HSE06 perturbation theory, with the ions held, on the structure from r²SCAN, in its magnetic order", "program": "dft", "known_error": "In our tests of HSE06 on 15 magnetic insulators, beside four in which it gave no value or didn't finish, the electronic permittivity was typically 6% from the measured one, and no crystal's mean error was much over 10%, except in two compounds of Eu, whose values were 20 and 51% too high."}, "notes": ["The indices and the reflectance, at normal incidence, hold well below the gap and above the vibrations, and the polarisability is by Clausius and Mossotti's relation. A single permittivity is a mean over directions, and the single index and the reflectance follow from the mean electronic permittivity. The principal indices are listed lowest first, and the birefringence is their spread.", "Tensors have x along a and y in the plane of a and b, and a Born tensor is that of the atom at its site's listed position, with a row for each direction of the field. An element's sites are numbered in the structure's order.", "The structure's stability wasn't tested in HSE06.", "The remaining notes are on the crystal's structure and ground state.", "r²SCAN can choose the wrong magnetic order, or give one to a crystal that really has none."], "caution": "Some of these results are doubtful; see the notes after them.", "structure": {"cell": {"a": 3.846, "c": 11.898}, "sites": [["Ba", "2g", 0, 0, 0.3061], ["Y", "1a", 0, 0, 0], ["Cu", "1d", 0.5, 0.5, 0.5], ["Cu", "2h", 0.5, 0.5, 0.1352], ["O", "2h", 0.5, 0.5, 0.3489], ["O", "4i", 0, 0.5, 0.1205]], "relaxed_in": "r²SCAN", "starting_structure": "a calculated one from the Materials Project"}, "values": {"electronic_permittivity": 4.56, "refractive_index": 2.14, "principal_refractive_indices": [2.003, 2.2, 2.2], "birefringence": 0.197, "reflectance_below_the_gap": 0.131, "electronic_polarisability_Å3_per_formula_unit": 22.8, "electronic_permittivity_tensor": [[4.84, 0, 0], [0, 4.84, 0], [0, 0, 4.01]], "born_charges_e": [{"site": "Ba", "mean": 2.77, "tensor": [[2.93, 0, 0], [0, 2.93, 0], [0, 0, 2.46]]}, {"site": "Y", "mean": 3.82, "tensor": [[3.8, 0, 0], [0, 3.8, 0], [0, 0, 3.86]]}, {"site": "Cu1", "mean": 0.16, "tensor": [[-0.58, 0, 0], [0, -0.58, 0], [0, 0, 1.66]]}, {"site": "Cu2", "mean": 1.99, "tensor": [[2.41, 0, 0], [0, 2.41, 0], [0, 0, 1.14]]}, {"site": "O1", "mean": -2.17, "tensor": [[-1.94, 0, 0], [0, -1.94, 0], [0, 0, -2.65]]}, {"site": "O2", "mean": -2.29, "tensor": [[-2.84, 0, 0], [0, -2.17, 0], [0, 0, -1.86]]}]}, "ground_state": {"method": "r²SCAN", "program": "dft", "energy_above_hull_meV_per_atom": 0, "magnetic_order": "antiferromagnetic"}, "notes_on_the_results": {"notes": ["Where the gap without exact exchange is narrow or closed, as it is here, HSE06's electronic permittivity can be far off.", "The remaining notes are on the crystal's structure and ground state.", "Without a U, the gap in r²SCAN of a compound with moments on an open d shell can be several times too narrow."]}, "run_times": {"this_property": ["HSE06 single point (24 atoms, 32 k-points, spin-polarised): 54 s on 16 vCPUs (AMD EPYC).", "HSE06 DFPT permittivity and Born charges with their ground state (24 atoms, 32 k-points, spin-polarised): 14 min on 32 vCPUs (AMD EPYC).", "Together these used 8.0 vCPU-hours."]}}